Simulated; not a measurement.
{"formula": "C2H10N2O12S4Zn3", "space_group": "C2/c", "property": "effective masses", "method": {"name": "r²SCAN+rVV10 without spin–orbit coupling or phonons, as the bare bands' conductivity masses, averaged over each edge's carriers at 300 K", "program": "The DFT code and BoltzTraP2 26.3.1"}, "notes": ["The layers lie in the bc plane.", "A carrier's mass is the harmonic mean over directions.", "The distance to the next band is the least at one k-point, among the states within 0.1 eV of the edge.", "Coordinates of k are in the reciprocal axes of the conventional cell.", "The remaining notes are on the crystal's structure and ground state.", "The gap in r²SCAN+rVV10 is typically 20 to 30% too narrow, by our tests."], "caution": "Some of these results are doubtful; see the notes after them.", "structure": {"cell": {"a": 13.477, "b": 8.309, "c": 12.817, "beta": 105.93}, "sites": [["N", "8f", 0.1903, 0.0529, 0.0237], ["H", "8f", 0.1309, 0.0976, 0.0514], ["H", "8f", 0.1626, 0.0418, 0.4722], ["H", "8f", 0.1711, 0.21, 0.8922], ["H", "8f", 0.2039, 0.3772, 0.0598], ["H", "8f", 0.247, 0.0067, 0.0885], ["Zn", "4e", 0, 0.9935, 0.25], ["Zn", "8f", 0.0396, 0.377, 0.405], ["C", "8f", 0.2323, 0.1773, 0.9642], ["S", "8f", 0.0683, 0.289, 0.6321], ["S", "8f", 0.165, 0.2454, 0.2618], ["O", "8f", 0.0238, 0.117, 0.6253], ["O", "8f", 0.0285, 0.391, 0.9201], ["O", "8f", 0.0837, 0.2464, 0.15], ["O", "8f", 0.1258, 0.2906, 0.5436], ["O", "8f", 0.1283, 0.1068, 0.3222], ["O", "8f", 0.142, 0.3972, 0.3192]], "relaxed_in": "r²SCAN+rVV10", "starting_structure": "a measured one from the Crystallography Open Database"}, "values": {"electron_mass_mₑ": 3.5, "electron_masses_by_direction_mₑ": {"at 12° from [101]": 1.8, "at 15° from [10−1]": 3.7, "along b": 22}, "electron_mass_within_layers_mₑ": 5.6, "electron_density_of_states_mass_mₑ": 6.6, "effective_density_of_conduction_states_at_300_K_per_cm3": 4.3e+20, "conduction_bottom_at": "near k = (0.41, 0, −0.5)", "distance_to_the_next_conduction_band_eV": 0.0, "hole_mass_mₑ": 7.4, "hole_masses_by_direction_mₑ": {"at 19° from the normal to the bc plane": 2.9, "along b": 25, "at 19° from c": 48}, "hole_mass_within_layers_mₑ": 21, "hole_density_of_states_mass_mₑ": 10, "effective_density_of_valence_states_at_300_K_per_cm3": 8.3e+20, "valence_top_at": "near k = (0.41, 0, −0.5)", "distance_to_the_next_valence_band_eV": 0.0}, "ground_state": {"method": "r²SCAN+rVV10", "program": "dft", "energy_above_hull_meV_per_atom": 151, "magnetic_order": "none"}, "notes_on_the_results": {"on_the_method": {"known_error": "We have no test on bands as narrow as its electrons' and holes', whose masses depend strongly on the functional, and whose real carriers often hop as small polarons."}}, "run_times": {"this_property": ["r²SCAN+rVV10 single point with band energies, 7 runs (66 atoms, 18 k-points): from 10 s (bands at 1 k-point) to 1.9 min (bands at 320 k-points) on 16 vCPUs (AMD EPYC), summing to 7.6 min.", "BoltzTraP2, band interpolation and Boltzmann transport (66 atoms, 12 bands, 568 irreducible k-points): 15 s on 4 vCPUs (AMD EPYC).", "Together these used 2.0 vCPU-hours."]}}